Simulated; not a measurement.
{"series": "Gases splitting across Zr–O in amorphous ZrSiO₄", "what_changes": "the gas", "about": "These values are gathered from the members' own records, and the series may have further members that aren't given here. A pair of members is compared in the methods that have both. The methods disagree on it if two put it in opposite orders, each by more than any stated margin, and it's otherwise too close to tell if one is within that margin. Signs are counted likewise. A percentage is null where the mean size is within the margin. Agreement between methods doesn't show that they're right.", "quantities": [{"quantity": "the lowest top over the free gas, in eV", "methods_and_checks": ["Plane-wave PAW DFT in VASP 6.6.1, at Γ, in periodic amorphous cells with no surface, which a learned potential quenched or annealed and DFT relaxed. The learned potential PET-MAD searched the bonds, and r²SCAN+rVV10 repeated a few. The other methods are single points at its structures. A molecule H–Y splits across a bond M–X, to give M–Y and X–H. It reacts, with no second one to help it, and energies have no zero-point term. A top is a path's highest saddle, and its barrier counts from the lowest minimum found before it, inside the film. A lowest value is among the few bonds that DFT repeated, and a typical one is a mean over about three near the potential's median. Energies over the free gas include the strain of making room in a cell of fixed volume, which a surface would spare, and which can outweigh the bonds' own energies in a dense film or for a large molecule. At a metal, Y usually ends among several cations, of which M is only one and needn't be the nearest, so a film's different bonds can give much the same products. In a silicate X may have no second Si, so that the reaction there cuts no bridge between two Si. These reactions missed our thin check against measurements: the lowest energies of reaction were about 1.1 eV (530%) too low, the measured ones lay between our lowest and typical ones, and one of three orders was wrong. In small molecules all four functionals put such tops about 0.2 eV (15%) under CCSD(T)'s, so their agreement doesn't bound the error. A typical value is also unsure by about 0.2 eV (11 to 27%), from the choice of bonds. In films with a metal, a harder search moved values by up to 0.4 eV (about half their size), and a large molecule's typical ones by far more."], "members": [{"member": "NH₃", "note": "M and X stay bonded.", "r²SCAN+rVV10": 0.02, "r²SCAN": 0.32, "rev-vdW-DF2": 0.24, "PBE0-D3(BJ)": -0.08}, {"member": "H₂O", "note": "M and X stay bonded.", "r²SCAN+rVV10": -1.01, "r²SCAN": -0.75, "rev-vdW-DF2": -0.81, "PBE0-D3(BJ)": -0.81}], "agreement": {"margin": 0.1, "all methods": {"on_each_member's_sign": {"agree": 1, "disagree": 0, "too_close_to_tell": 1}, "on_each_pair's_order": {"agree": 1, "disagree": 0}}, "r²SCAN against r²SCAN+rVV10": {"on_each_member's_sign": {"agree": 1, "disagree": 0, "too_close_to_tell": 1}, "on_each_pair's_order": {"agree": 1, "disagree": 0}, "mean_difference": 0.28, "mean_absolute_difference_as_percent_of_the_mean_size": 54.4, "mean_absolute_difference_in_changes_between_members_as_percent_of_their_mean_size": 3.9}, "rev-vdW-DF2 against r²SCAN+rVV10": {"on_each_member's_sign": {"agree": 1, "disagree": 0, "too_close_to_tell": 1}, "on_each_pair's_order": {"agree": 1, "disagree": 0}, "mean_difference": 0.21, "mean_absolute_difference_as_percent_of_the_mean_size": 40.8, "mean_absolute_difference_in_changes_between_members_as_percent_of_their_mean_size": 1.9}, "PBE0-D3(BJ) against r²SCAN+rVV10": {"on_each_member's_sign": {"agree": 1, "disagree": 0, "too_close_to_tell": 1}, "on_each_pair's_order": {"agree": 1, "disagree": 0}, "mean_difference": 0.05, "mean_absolute_difference_as_percent_of_the_mean_size": 29.1, "mean_absolute_difference_in_changes_between_members_as_percent_of_their_mean_size": 29.1}}}, {"quantity": "the barrier at the bond with the lowest top, in eV", "methods_and_checks": ["Plane-wave PAW DFT in VASP 6.6.1, at Γ, in periodic amorphous cells with no surface, which a learned potential quenched or annealed and DFT relaxed. The learned potential PET-MAD searched the bonds, and r²SCAN+rVV10 repeated a few. The other methods are single points at its structures. A molecule H–Y splits across a bond M–X, to give M–Y and X–H. It reacts, with no second one to help it, and energies have no zero-point term. A top is a path's highest saddle, and its barrier counts from the lowest minimum found before it, inside the film. A lowest value is among the few bonds that DFT repeated, and a typical one is a mean over about three near the potential's median. Energies over the free gas include the strain of making room in a cell of fixed volume, which a surface would spare, and which can outweigh the bonds' own energies in a dense film or for a large molecule. At a metal, Y usually ends among several cations, of which M is only one and needn't be the nearest, so a film's different bonds can give much the same products. In a silicate X may have no second Si, so that the reaction there cuts no bridge between two Si. These reactions missed our thin check against measurements: the lowest energies of reaction were about 1.1 eV (530%) too low, the measured ones lay between our lowest and typical ones, and one of three orders was wrong. In small molecules all four functionals put such tops about 0.2 eV (15%) under CCSD(T)'s, so their agreement doesn't bound the error. A typical value is also unsure by about 0.2 eV (11 to 27%), from the choice of bonds. In films with a metal, a harder search moved values by up to 0.4 eV (about half their size), and a large molecule's typical ones by far more."], "members": [{"member": "NH₃", "note": "M and X stay bonded.", "r²SCAN+rVV10": 0.84, "r²SCAN": 0.85, "rev-vdW-DF2": 0.82, "PBE0-D3(BJ)": 0.79}, {"member": "H₂O", "note": "M and X stay bonded.", "r²SCAN+rVV10": 0.39, "r²SCAN": 0.4, "rev-vdW-DF2": 0.33, "PBE0-D3(BJ)": 0.46}], "agreement": {"margin": 0.1, "all methods": {"on_each_member's_sign": {"agree": 2, "disagree": 0}, "on_each_pair's_order": {"agree": 1, "disagree": 0}}, "r²SCAN against r²SCAN+rVV10": {"on_each_member's_sign": {"agree": 2, "disagree": 0}, "on_each_pair's_order": {"agree": 1, "disagree": 0}, "mean_difference": 0.01, "mean_absolute_difference_as_percent_of_the_mean_size": 1.6, "mean_absolute_difference_in_changes_between_members_as_percent_of_their_mean_size": 0.0}, "rev-vdW-DF2 against r²SCAN+rVV10": {"on_each_member's_sign": {"agree": 2, "disagree": 0}, "on_each_pair's_order": {"agree": 1, "disagree": 0}, "mean_difference": -0.04, "mean_absolute_difference_as_percent_of_the_mean_size": 6.5, "mean_absolute_difference_in_changes_between_members_as_percent_of_their_mean_size": 8.9}, "PBE0-D3(BJ) against r²SCAN+rVV10": {"on_each_member's_sign": {"agree": 2, "disagree": 0}, "on_each_pair's_order": {"agree": 1, "disagree": 0}, "mean_difference": 0.01, "mean_absolute_difference_as_percent_of_the_mean_size": 9.8, "mean_absolute_difference_in_changes_between_members_as_percent_of_their_mean_size": 26.7}}}, {"quantity": "the lowest energy of reaction, in eV", "methods_and_checks": ["Plane-wave PAW DFT in VASP 6.6.1, at Γ, in periodic amorphous cells with no surface, which a learned potential quenched or annealed and DFT relaxed. The learned potential PET-MAD searched the bonds, and r²SCAN+rVV10 repeated a few. The other methods are single points at its structures. A molecule H–Y splits across a bond M–X, to give M–Y and X–H. It reacts, with no second one to help it, and energies have no zero-point term. A top is a path's highest saddle, and its barrier counts from the lowest minimum found before it, inside the film. A lowest value is among the few bonds that DFT repeated, and a typical one is a mean over about three near the potential's median. Energies over the free gas include the strain of making room in a cell of fixed volume, which a surface would spare, and which can outweigh the bonds' own energies in a dense film or for a large molecule. At a metal, Y usually ends among several cations, of which M is only one and needn't be the nearest, so a film's different bonds can give much the same products. In a silicate X may have no second Si, so that the reaction there cuts no bridge between two Si. These reactions missed our thin check against measurements: the lowest energies of reaction were about 1.1 eV (530%) too low, the measured ones lay between our lowest and typical ones, and one of three orders was wrong. In small molecules all four functionals put such tops about 0.2 eV (15%) under CCSD(T)'s, so their agreement doesn't bound the error. A typical value is also unsure by about 0.2 eV (11 to 27%), from the choice of bonds. In films with a metal, a harder search moved values by up to 0.4 eV (about half their size), and a large molecule's typical ones by far more."], "members": [{"member": "NH₃", "note": "M and X stay bonded.", "r²SCAN+rVV10": -0.77, "r²SCAN": -0.47, "rev-vdW-DF2": -0.52, "PBE0-D3(BJ)": -0.93}, {"member": "H₂O", "note": "M and X stay bonded.", "r²SCAN+rVV10": -1.56, "r²SCAN": -1.3, "rev-vdW-DF2": -1.31, "PBE0-D3(BJ)": -1.47}], "agreement": {"margin": 0.1, "all methods": {"on_each_member's_sign": {"agree": 2, "disagree": 0}, "on_each_pair's_order": {"agree": 1, "disagree": 0}}, "r²SCAN against r²SCAN+rVV10": {"on_each_member's_sign": {"agree": 2, "disagree": 0}, "on_each_pair's_order": {"agree": 1, "disagree": 0}, "mean_difference": 0.28, "mean_absolute_difference_as_percent_of_the_mean_size": 24.0, "mean_absolute_difference_in_changes_between_members_as_percent_of_their_mean_size": 5.1}, "rev-vdW-DF2 against r²SCAN+rVV10": {"on_each_member's_sign": {"agree": 2, "disagree": 0}, "on_each_pair's_order": {"agree": 1, "disagree": 0}, "mean_difference": 0.25, "mean_absolute_difference_as_percent_of_the_mean_size": 21.5, "mean_absolute_difference_in_changes_between_members_as_percent_of_their_mean_size": 0.0}, "PBE0-D3(BJ) against r²SCAN+rVV10": {"on_each_member's_sign": {"agree": 2, "disagree": 0}, "on_each_pair's_order": {"agree": 1, "disagree": 0}, "mean_difference": -0.035, "mean_absolute_difference_as_percent_of_the_mean_size": 10.7, "mean_absolute_difference_in_changes_between_members_as_percent_of_their_mean_size": 31.6}}}, {"quantity": "a typical top over the free gas, in eV", "methods_and_checks": ["Plane-wave PAW DFT in VASP 6.6.1, at Γ, in periodic amorphous cells with no surface, which a learned potential quenched or annealed and DFT relaxed. The learned potential PET-MAD searched the bonds, and r²SCAN+rVV10 repeated a few. The other methods are single points at its structures. A molecule H–Y splits across a bond M–X, to give M–Y and X–H. It reacts, with no second one to help it, and energies have no zero-point term. A top is a path's highest saddle, and its barrier counts from the lowest minimum found before it, inside the film. A lowest value is among the few bonds that DFT repeated, and a typical one is a mean over about three near the potential's median. Energies over the free gas include the strain of making room in a cell of fixed volume, which a surface would spare, and which can outweigh the bonds' own energies in a dense film or for a large molecule. At a metal, Y usually ends among several cations, of which M is only one and needn't be the nearest, so a film's different bonds can give much the same products. In a silicate X may have no second Si, so that the reaction there cuts no bridge between two Si. These reactions missed our thin check against measurements: the lowest energies of reaction were about 1.1 eV (530%) too low, the measured ones lay between our lowest and typical ones, and one of three orders was wrong. In small molecules all four functionals put such tops about 0.2 eV (15%) under CCSD(T)'s, so their agreement doesn't bound the error. A typical value is also unsure by about 0.2 eV (11 to 27%), from the choice of bonds. In films with a metal, a harder search moved values by up to 0.4 eV (about half their size), and a large molecule's typical ones by far more."], "members": [{"member": "NH₃", "note": "It's over 3 bonds. M and X stay bonded at 2 of them. A doubt at one of them: With the gas taken from the path's start, the film relaxes to a form 0.23 eV over its first, so energies over the bare film may be too high by as much, and the barrier off by as much.", "r²SCAN+rVV10": 2.02, "r²SCAN": 2.33, "rev-vdW-DF2": 2.12, "PBE0-D3(BJ)": 2.04}, {"member": "H₂O", "note": "It's over 3 bonds. M and X stay bonded at 3 of them. A doubt at one of them: The path's own end is only 0.11 eV under its top, so the way on to the products' lowest form may pass higher. A doubt at one of them: With the gas taken from the path's start, the film relaxes to a form 0.11 eV over its first, so energies over the bare film may be too high by as much, and the barrier off by as much.", "r²SCAN+rVV10": 1.16, "r²SCAN": 1.42, "rev-vdW-DF2": 1.29, "PBE0-D3(BJ)": 1.28}], "agreement": {"margin": 0.1, "all methods": {"on_each_member's_sign": {"agree": 2, "disagree": 0}, "on_each_pair's_order": {"agree": 1, "disagree": 0}}, "r²SCAN against r²SCAN+rVV10": {"on_each_member's_sign": {"agree": 2, "disagree": 0}, "on_each_pair's_order": {"agree": 1, "disagree": 0}, "mean_difference": 0.285, "mean_absolute_difference_as_percent_of_the_mean_size": 17.9, "mean_absolute_difference_in_changes_between_members_as_percent_of_their_mean_size": 5.8}, "rev-vdW-DF2 against r²SCAN+rVV10": {"on_each_member's_sign": {"agree": 2, "disagree": 0}, "on_each_pair's_order": {"agree": 1, "disagree": 0}, "mean_difference": 0.115, "mean_absolute_difference_as_percent_of_the_mean_size": 7.2, "mean_absolute_difference_in_changes_between_members_as_percent_of_their_mean_size": 3.5}, "PBE0-D3(BJ) against r²SCAN+rVV10": {"on_each_member's_sign": {"agree": 2, "disagree": 0}, "on_each_pair's_order": {"agree": 1, "disagree": 0}, "mean_difference": 0.07, "mean_absolute_difference_as_percent_of_the_mean_size": 4.4, "mean_absolute_difference_in_changes_between_members_as_percent_of_their_mean_size": 11.6}}}, {"quantity": "a typical energy of reaction, in eV", "methods_and_checks": ["Plane-wave PAW DFT in VASP 6.6.1, at Γ, in periodic amorphous cells with no surface, which a learned potential quenched or annealed and DFT relaxed. The learned potential PET-MAD searched the bonds, and r²SCAN+rVV10 repeated a few. The other methods are single points at its structures. A molecule H–Y splits across a bond M–X, to give M–Y and X–H. It reacts, with no second one to help it, and energies have no zero-point term. A top is a path's highest saddle, and its barrier counts from the lowest minimum found before it, inside the film. A lowest value is among the few bonds that DFT repeated, and a typical one is a mean over about three near the potential's median. Energies over the free gas include the strain of making room in a cell of fixed volume, which a surface would spare, and which can outweigh the bonds' own energies in a dense film or for a large molecule. At a metal, Y usually ends among several cations, of which M is only one and needn't be the nearest, so a film's different bonds can give much the same products. In a silicate X may have no second Si, so that the reaction there cuts no bridge between two Si. These reactions missed our thin check against measurements: the lowest energies of reaction were about 1.1 eV (530%) too low, the measured ones lay between our lowest and typical ones, and one of three orders was wrong. In small molecules all four functionals put such tops about 0.2 eV (15%) under CCSD(T)'s, so their agreement doesn't bound the error. A typical value is also unsure by about 0.2 eV (11 to 27%), from the choice of bonds. In films with a metal, a harder search moved values by up to 0.4 eV (about half their size), and a large molecule's typical ones by far more."], "members": [{"member": "NH₃", "note": "It's over 3 bonds. M and X stay bonded at 2 of them. A doubt at one of them: With the gas taken from the path's start, the film relaxes to a form 0.23 eV over its first, so energies over the bare film may be too high by as much, and the barrier off by as much.", "r²SCAN+rVV10": 0.89, "r²SCAN": 1.2, "rev-vdW-DF2": 1.03, "PBE0-D3(BJ)": 0.88}, {"member": "H₂O", "note": "It's over 3 bonds. M and X stay bonded at 3 of them. A doubt at one of them: With the gas taken from the path's start, the film relaxes to a form 0.11 eV over its first, so energies over the bare film may be too high by as much, and the barrier off by as much.", "r²SCAN+rVV10": 0.52, "r²SCAN": 0.79, "rev-vdW-DF2": 0.69, "PBE0-D3(BJ)": 0.66}], "agreement": {"margin": 0.1, "all methods": {"on_each_member's_sign": {"agree": 2, "disagree": 0}, "on_each_pair's_order": {"agree": 1, "disagree": 0}}, "r²SCAN against r²SCAN+rVV10": {"on_each_member's_sign": {"agree": 2, "disagree": 0}, "on_each_pair's_order": {"agree": 1, "disagree": 0}, "mean_difference": 0.29, "mean_absolute_difference_as_percent_of_the_mean_size": 41.1, "mean_absolute_difference_in_changes_between_members_as_percent_of_their_mean_size": 10.8}, "rev-vdW-DF2 against r²SCAN+rVV10": {"on_each_member's_sign": {"agree": 2, "disagree": 0}, "on_each_pair's_order": {"agree": 1, "disagree": 0}, "mean_difference": 0.155, "mean_absolute_difference_as_percent_of_the_mean_size": 22.0, "mean_absolute_difference_in_changes_between_members_as_percent_of_their_mean_size": 8.1}, "PBE0-D3(BJ) against r²SCAN+rVV10": {"on_each_member's_sign": {"agree": 2, "disagree": 0}, "on_each_pair's_order": {"agree": 1, "disagree": 0}, "mean_difference": 0.065, "mean_absolute_difference_as_percent_of_the_mean_size": 10.6, "mean_absolute_difference_in_changes_between_members_as_percent_of_their_mean_size": 40.5}}}]}